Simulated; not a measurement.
{"formula": "Gd3MoO7", "space_group": "Pnma", "property": "orbital make-up of the electronic states", "method": {"name": "r²SCAN+U (U = 2.7 eV on Mo), with Löwdin's projections of the states", "program": "our DFT code", "known_error": "In our tests on eleven compounds of Cr to Ni, VASP's U, which acts on other orbitals than our DFT code's, gave the d states 1 to 9 points more of the valence edge, in one made the lowest empty state another band's, and moved the d states' centre up by up to 0.4 eV and the anion's p down by up to 0.6 in the five where those were compared, while another choice of orbitals often changes a share by 10 to 60% of itself."}, "notes": ["Our DFT code projects the states on free atoms' orbitals, made orthogonal by Löwdin's method, and our own script averages over energy, so counts and shares are approximate.", "A shell's centre is the mean energy of the middle 80% of its filled states, over all its element's atoms, and its marks are the means around their 10% and 90% points. Its count includes its share of the bonds, so a formally empty shell has one too.", "What a shell has below the lowest energy that is counted, as in the 2s bands of N, O and F, is left out, so its count can be short.", "r²SCAN puts Gd's filled 4f states about 3 eV too high, and its empty ones too low.", "Energies are from the valence-band top, and states are counted down to −12 eV. A shell may have gaps between its marks, so its centre is a mean and needn't be a level. Weight in a distant band can pull a mark far out, and the centre too.", "The U lowers the filled states of the shell that it acts on and raises the empty ones, so these figures depend on its size.", "The shares of the highest filled and the lowest empty state are means over any states that are degenerate with them. Those within 0.3 eV can differ, since a flatter band nearby can outweigh that state.", "The rest of the states lies in shells that aren't named, such as most elements' outer s, or in no orbital, as between the atoms. Most metals' empty p shells aren't projected on, so their neighbours' counts and shares take in part of that weight.", "The d shell of Gd is wide enough to take in part of the neighbours' states, so its weight in the filled states can be too high.", "These states are calculated without spin–orbit coupling, which would split Gd 4f.", "The remaining notes are on the crystal's structure and ground state.", "The gap in r²SCAN+U may be too narrow, but a U on Mo or W can also open a gap in a crystal that is really a metal.", "r²SCAN+U can choose the wrong magnetic order, or give one to a crystal that really has none."], "caution": "The crystal's structure or ground state is in some doubt; see the notes after the results.", "structure": {"cell": {"a": 7.396, "b": 10.666, "c": 7.543}, "sites": [["Gd", "4c", 0.017, 0.25, 0.2], ["Gd", "8d", 0.2466, 0.5256, 0.0417], ["Mo", "4c", 0.4959, 0.25, 0.7548], ["O", "4c", 0.2449, 0.25, 0.6505], ["O", "8d", 0.0398, 0.1262, 0.9498], ["O", "8d", 0.0454, 0.6086, 0.3952], ["O", "8d", 0.2396, 0.6164, 0.7684]], "relaxed_in": "r²SCAN+U (U = 2.7 eV on Mo)", "starting_structure": "a calculated one from the Alexandria database"}, "values": {"filled_shells": {"Gd 5d": {"electrons_per_atom": 1.2, "centre_eV": -3.53, "lower_mark_eV": -5.4, "upper_mark_eV": -2.0}, "Gd 4f": {"electrons_per_atom": 7.1, "centre_eV": -3.35, "lower_mark_eV": -3.7, "upper_mark_eV": -2.6}, "Mo 4d": {"electrons_per_atom": 3.5, "centre_eV": -4.81, "lower_mark_eV": -6.5, "upper_mark_eV": -0.7}, "O 2p": {"electrons_per_atom": 4.9, "centre_eV": -3.24, "lower_mark_eV": -5.5, "upper_mark_eV": -1.7}}, "shares_within_0.3_eV_of_the_valence_band_top_percent": {"Mo 4d": 48, "O 2p": 42, "Gd 5d": 5, "Gd 4f": 1, "the rest": 4}, "shares_within_0.3_eV_of_the_conduction_band_bottom_percent": {"Mo 4d": 66, "O 2p": 27, "Gd 5d": 4, "Gd 4f": 1, "the rest": 2}, "shares_of_the_highest_filled_state_percent": {"Mo 4d": 48, "O 2p": 43, "Gd 5d": 5, "Gd 4f": 1, "the rest": 4}, "shares_of_the_lowest_empty_state_percent": {"Mo 4d": 71, "O 2p": 23, "Gd 5d": 4, "Gd 4f": 1, "the rest": 1}, "other_spins_edge_below_the_valence_band_top_eV": 1.2, "other_spins_edge_above_the_conduction_band_bottom_eV": 0.41, "top_and_bottom_have_opposite_spins": false}, "ground_state": {"method": "r²SCAN+U", "program": "our DFT code", "energy_above_hull_meV_per_atom": 3, "magnetic_order": "ferrimagnetic"}, "notes_on_the_results": {"notes": ["The remaining notes are on the crystal's structure and ground state.", "The electrons with a U may settle in several states, and this is the lowest that a search found in this cell."]}, "run_times": {"this_property": ["Our DFT code, r²SCAN+U single point with density of states (44 atoms, 48 k-points, 384-point k-mesh for the density of states, spin-polarised): 7.6 min on 16 vCPUs (AMD EPYC)."]}}